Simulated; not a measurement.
{"formula": "LaCoP2", "space_group": "P4/nmm", "property": "magnetic ground state among collinear orders", "method": {"name": "r²SCAN", "program": "dft", "known_error": "On metals of V to Ni other than oxides and halides in our tests, it told rightly whether a magnet has a net moment or is an antiferromagnet in 82 of 96, made strong magnets' net moments 14% too large on average, and gave moments to 13 of 22 that have no magnetic order. Its competing phases and elements may have used any of our builds. Put on one zero, their energies agreed within 0.13 meV per atom in nine of ten, but about one magnetic run in fifty ended in another state."}, "notes": ["The moments are spins alone, and a site's is that within a sphere whose radius is about 0.4 of its atom's shortest bond.", "r²SCAN puts the magnetic metals Cr, Fe and Co too low in energy beside many of their compounds, so one that has been made can seem unstable, most of all where that element is among its competing phases.", "Plain r²SCAN's moments in the antiferromagnetic metals that we tested were about right where the measured ones are large, but 1 to 2 μB too high where those are about 2 μB or less. Plain r²SCAN also gives moments, small or large, to many metals that have no magnetic order."], "caution": "Some of these results are doubtful; see the notes after them.", "structure": {"origin_choice": 2, "cell": {"a": 3.759, "c": 10.263}, "sites": [["La", "2c", 0.25, 0.25, 0.2664], ["Co", "2a", 0.75, 0.25, 0], ["P", "2b", 0.75, 0.25, 0.5], ["P", "2c", 0.25, 0.25, 0.8863]], "relaxed_in": "r²SCAN", "starting_structure": "a guess, made by putting other elements into a known structure and scaling its cell"}, "values": {"magnetic_order": "antiferromagnetic", "kind_of_order_is_decided_in_this_method": false, "net_moment_μB_per_formula_unit": 0.0, "site_moments_μB": {"Co": [0.49, -0.49]}, "list_of_orders": [{"order": "the ground state's order (spins opposed in none of the Co–Co pairs at 2.66 Å and half at 10.25 Å)", "energy_meV_per_magnetic_atom": -1.0}, {"order": "spins opposed in none of the Co–Co pairs at 2.66 Å and all at 10.25 Å", "energy_meV_per_magnetic_atom": -1.0}, {"order": "parallel spins", "energy_meV_per_magnetic_atom": 0}, {"order": "spins opposed in half of the Co–Co pairs at 2.66 Å and none at 10.25 Å (0.6 μB on Co)", "energy_meV_per_magnetic_atom": 8.8}]}, "ground_state": {"method": "r²SCAN", "program": "dft", "energy_above_hull_meV_per_atom": 132}, "notes_on_the_results": {"notes": ["By their coarse meshes of k-points, the list's energies can be several meV off.", "The magnetic order is undecided, since the lowest states are too close to rank with confidence. One of them has a net moment of 0.4 μB per formula unit, and the values are for another. Spins are parallel out to 9.58 Å, and opposed in half of the Co–Co pairs at 10.26 Å and in half at 10.60 Å. The spins form (001) layers 10.3 Å apart, two up and two down.", "This is the lowest state found from 18 collinear starts. The list's distances and energies, per Co, are from rougher runs with fewer k-points, on the structure relaxed from parallel spins. With the two compared states relaxed and with the full k-points, this state lies 0.5 meV per Co below parallel spins. The list leaves out further states, from +9.0 up."]}}